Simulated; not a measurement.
{"formula": "Cu2HgSnTe2S2", "space_group": "Fmm2", "property": "phonon spectrum", "method": {"name": "harmonic phonons by finite displacements in r²SCAN+rVV10", "program": "The DFT code for the forces and phonopy 4.13 for the dynamical matrices, with our own scripts for the force constants, their interpolation and the sums", "known_error": "In our tests on crystals that r²SCAN makes metals without moments, the entropy at 298 K was typically 2% from the measured one and at worst 13% too low (13 crystals), the highest optical frequency at Γ, without any longitudinal shift, typically 4% and at worst 14% (14), and the zone's boundary wasn't tested. Those tests had phonopy's usual interpolation, and not this one, which hasn't been tested against measurement. It's least sure for the softest sound waves, which it can make too stiff or too soft, and so for the displacements, above all in layers, chains or molecules."}, "notes": ["The force constants are from frozen waves at 5 distinct wavevectors, on a superlattice that is at least 11 Å across. The softest waves were calculated again with more k-points.", "The electrons are smeared by 0.15 eV, which weakens any anomaly that comes from the Fermi surface.", "The sums over the modes are given whether or not the crystal survives to each temperature, and leave out anharmonicity, thermal expansion and the electrons' part.", "The k-points can move a metal's low modes far: in our tests a denser mesh raised one by half in one metal, and made a large imaginary one real in another.", "An instability that the Fermi surface causes between the calculated wavevectors could be missed, as could a weak one to a uniform strain.", "The Debye temperature is that of a Debye spectrum with the same mean frequency, and can lie far from the usual one, which rests on the sound waves.", "Wavevectors q are in the reciprocal axes of the conventional cell.", "The values leave out spin–orbit coupling.", "The remaining notes are on the crystal's structure and ground state.", "r²SCAN+rVV10 puts Cu's and Ag's filled d levels too high, so such a compound's gap is typically 0.6 to 1.1 eV too narrow, and can close."], "caution": "Some of these results are doubtful; see the notes after them.", "values": {"has_imaginary_modes": false, "highest_frequency_cm-1": 306, "optical_frequencies_at_gamma_cm-1": [28, 38, 48, 62, 69, 74, 120, 127, 130, 147, 155, 156, 165, 179, 190, 219, 231, 234, 258, 289, 296], "frequencies_at_zone_boundary_cm-1": {"q = (0, 0, 1)": [13, 29, 38, 42, 52, 55, 57, 71, 88, 107, 123, 132, 151, 156, 158, 168, 177, 190, 216, 237, 243, 255, 293, 299], "q = (0, 1, 0)": [25, 30, 32, 33, 44, 48, 51, 68, 104, 114, 122, 127, 138, 158, 159, 166, 181, 193, 213, 238, 241, 259, 286, 306], "q = (1, 0, 0)": [26, 29, 32, 34, 48, 51, 63, 66, 107, 113, 123, 134, 138, 158, 160, 166, 178, 188, 215, 234, 240, 261, 285, 298], "q = (1/2, 1/2, 1/2)": [32, 34, 40, 48, 56, 61, 70, 74, 100, 103, 121, 125, 143, 147, 167, 168, 174, 192, 213, 240, 250, 253, 287, 303]}, "dispersion_cm-1": {"(ζ, 0, 0)": {"ζ = 0": [0, 0, 0, 28, 38, 48, 62, 69, 74, 119, 127, 130, 147, 155, 156, 165, 179, 190, 219, 231, 234, 258, 289, 296], "ζ = 1/4*": [15, 19, 29, 31, 49, 51, 60, 72, 77, 122, 123, 128, 146, 156, 156, 165, 178, 191, 218, 231, 240, 256, 289, 297], "ζ = 1/2*": [26, 30, 32, 39, 54, 57, 64, 78, 87, 114, 123, 127, 143, 157, 158, 166, 176, 191, 216, 236, 248, 249, 288, 297], "ζ = 3/4*": [29, 32, 33, 35, 53, 59, 62, 67, 103, 112, 121, 132, 140, 157, 160, 166, 177, 189, 215, 239, 239, 257, 287, 298], "ζ = 1": [26, 29, 32, 34, 48, 51, 63, 66, 107, 113, 123, 134, 138, 158, 160, 166, 178, 188, 215, 234, 240, 261, 285, 298]}, "(0, ζ, 0)": {"ζ = 0": [0, 0, 0, 28, 38, 48, 62, 69, 74, 119, 127, 130, 147, 155, 156, 165, 179, 190, 219, 231, 234, 258, 289, 296], "ζ = 1/4*": [14, 15, 32, 39, 39, 50, 60, 69, 74, 118, 127, 130, 147, 147, 163, 166, 178, 191, 217, 233, 237, 259, 288, 298], "ζ = 1/2*": [25, 27, 36, 40, 52, 56, 63, 67, 75, 115, 127, 130, 142, 148, 166, 167, 178, 192, 214, 238, 240, 259, 286, 301], "ζ = 3/4*": [29, 29, 35, 42, 44, 52, 55, 67, 94, 114, 126, 127, 139, 152, 164, 167, 180, 193, 213, 239, 240, 259, 286, 304], "ζ = 1": [25, 30, 32, 33, 44, 48, 51, 68, 104, 114, 122, 127, 138, 158, 159, 166, 181, 193, 213, 238, 241, 259, 286, 306]}, "(0, 0, ζ)": {"ζ = 0": [0, 0, 0, 28, 38, 48, 62, 69, 74, 119, 127, 130, 147, 155, 156, 165, 179, 190, 219, 231, 234, 258, 289, 296], "ζ = 1/4*": [8, 13, 25, 31, 39, 48, 61, 68, 73, 120, 128, 129, 148, 156, 156, 165, 178, 190, 218, 233, 235, 258, 290, 296], "ζ = 1/2*": [12, 23, 36, 39, 42, 57, 58, 65, 73, 122, 124, 130, 149, 156, 157, 166, 177, 190, 217, 236, 237, 257, 291, 297], "ζ = 3/4*": [13, 28, 39, 40, 48, 56, 60, 72, 76, 115, 123, 132, 151, 156, 158, 168, 177, 190, 216, 237, 241, 256, 292, 298], "ζ = 1": [13, 29, 38, 42, 52, 55, 57, 71, 88, 107, 123, 132, 151, 156, 158, 168, 177, 190, 216, 237, 243, 255, 293, 299]}}, "density_of_states": {"bin_width_cm-1": 20, "percent_of_modes": [1, 13, 11, 9, 2, 6, 8, 8, 12, 4, 4, 5, 8, 0, 6, 3]}, "mean_frequency_cm-1": 140, "mean_frequency_by_element_cm-1": {"Cu": 114, "Hg": 57, "Sn": 132, "Te": 118, "S": 234}, "debye_temperature_of_the_mean_frequency_K": 269, "widest_gap_cm-1": 24, "branch_groups": [{"branches": 17, "range_cm-1": [0, 181], "kinetic_energy_percent": {"Cu": 33, "Te": 32, "Hg": 17, "Sn": 12}}, {"branches": 1, "range_cm-1": [188, 193], "kinetic_energy_percent": {"Sn": 51, "Te": 44}}, {"branches": 1, "range_cm-1": [213, 219], "kinetic_energy_percent": {"S": 92}}, {"branches": 3, "range_cm-1": [230, 261], "kinetic_energy_percent": {"S": 88}}, {"branches": 2, "range_cm-1": [285, 306], "kinetic_energy_percent": {"S": 83, "Sn": 16}}], "zero_point_energy_meV_per_atom": 26.1, "vibrational_free_energy_meV_per_atom": {"50 K": 24, "100 K": 18, "200 K": -8, "298 K": -46, "600 K": -204, "1000 K": -472}, "vibrational_entropy_J_per_K_mol_atoms": {"50 K": 8.0, "100 K": 17.7, "200 K": 31.8, "298 K": 41.0, "600 K": 58.0, "1000 K": 70.6}, "isochoric_heat_capacity_J_per_K_mol_atoms": {"50 K": 10.4, "100 K": 17.5, "200 K": 22.4, "298 K": 23.7, "600 K": 24.6, "1000 K": 24.8}, "isochoric_specific_heat_at_298_K_J_per_g_K": 0.248, "mean_on_site_force_constant_N_per_m": {"Cu": 59, "Hg": 63, "Sn": 165, "Te": 129, "S": 111}, "rms_displacement_along_one_axis_at_298_K_Å": {"Cu": 0.148, "Hg": 0.169, "Sn": 0.111, "Te": 0.12, "S": 0.118}, "rms_displacement_along_one_axis_at_0_K_Å": {"Cu": 0.055, "Hg": 0.046, "Sn": 0.04, "Te": 0.041, "S": 0.054}, "rms_displacement_by_axis_at_298_K_Å": {"Cu": {"a": 0.142, "b": 0.15, "c": 0.152}, "Hg": {"a": 0.15, "b": 0.202, "c": 0.15}, "Sn": {"a": 0.11, "b": 0.119, "c": 0.105}, "Te": {"a": 0.116, "b": 0.132, "c": 0.111}, "S": {"a": 0.114, "b": 0.119, "c": 0.119}}}, "structure": {"cell": {"a": 8.352, "b": 8.325, "c": 11.6}, "sites": [["Cu", "8b", 0.25, 0.25, 0], ["Hg", "4a", 0, 0, 0.2145], ["Sn", "4a", 0, 0, 0.7156], ["Te", "8d", 0.2477, 0, 0.8709], ["S", "8c", 0, 0.2385, 0.5868]], "relaxed_in": "r²SCAN+rVV10", "starting_structure": "a calculated one from the Open Quantum Materials Database"}, "ground_state": {"method": "r²SCAN+rVV10", "program": "dft", "energy_above_hull_meV_per_atom": 78, "magnetic_order": "none"}, "notes_on_the_results": {"notes": ["For the interpolation, each force constant is shared among its pair's periodic images, with weights that fall as the seventh power of their distance, and the shares are then adjusted to meet Born and Huang's conditions of rotational invariance and zero stress. That leaves the modes at the superlattice's own wavevectors as they were calculated.", "The zone's boundary is listed only where a wave doubles the cell. The softest mode there has 57% of its kinetic energy on Hg, 21% on Te and 14% on Cu, and moves the atoms mostly along b. Hg moves furthest.", "It's calculated as a metal, without LO–TO splitting, so if the real crystal has a gap, the top of each band of modes may be too low.", "The dispersion's lines are in the reciprocal axes of the conventional cell, and run from Γ up to the wave that doubles the primitive cell. A point with * is interpolated, which is least sure for the lowest branches, and can make a real mode imaginary, or an imaginary one real."]}, "run_times": {"this_property": ["r²SCAN+rVV10 single point, 71 runs: from 16 s (8 atoms, 576 k-points) to 5.2 min (16 atoms, 512 k-points) on 16 vCPUs, summing to 64 min.", "phonopy, phonon spectrum and thermal properties from given force constants (8 atoms): 2 s on 4 vCPUs (AMD EPYC).", "phonopy, phonon spectrum and thermal properties from given force constants (8 atoms): 1 s on 1 vCPU (Intel Xeon).", "phonopy, phonon density of states from given force constants (8 atoms): 1 s on 1 vCPU (Intel Xeon).", "phonopy, phonon dispersion from given force constants (8 atoms): 1 s on 1 vCPU (Intel Xeon).", "Together these used 17 vCPU-hours."]}}